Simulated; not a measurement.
{"material": "amorphous SiO₂/largely crystalline HfO₂ with an oxide layer of 75% Ga and 25% Mo", "family": "dipole layers between amorphous silica and largely crystalline hafnia", "design": {"dopant": "Mo", "codopant": "Ga", "share": 75}, "added_cations_1e14_per_cm2": {"Ga": 5.44, "Mo": 1.81}, "method": "Learned potentials made this structure. NEP89 quenched the two films, and PET-MAD relaxed them, and then, with every mass set to 25 u, melted the middle of the stack at 5000 K, held it at 3200 K for 4.5 ps, cooled it to 1400 K in 9 ps and then to 100 K, and relaxed it. r²SCAN at 500 eV (PAW, Γ point, dipole correction) then relaxed it for up to 12 steps, towards 0.12 eV/Å. Atoms tagged 0 stayed where the potentials put them, and those tagged 2 moved as one body. The undoped stacks' and crystalline oxides' values were calculated beforehand in the DFT code, with the same PAW files. A threshold shift is the vacuum step of a blank, which is the same stack with a layer of HfO₂, less this stack's.", "check_against_measurements": "This method missed its check: for six elements, differences between mean shifts were 0.32 V off, where 0.25 was allowed and predicting no change gives 0.44. That supports a large change's direction, and not its size. The other quantities are unchecked. No measured shift was compared for Ga. No measured shift was compared for Mo.", "limits": "There is no silicon channel, gate metal or fixed charge, and the layer was put at the interface by hand. The potentials have no explicit long-range electrostatics. PET-MAD's energies favour large dipoles more than r²SCAN's do, so it probably exaggerates differences between layers. The slab's free faces can set its gap. The melt's height is fixed by an assumed volume for each oxide, which the added thickness mostly repeats.", "note": "This is one small glass. Its step scatters from glass to glass by 0.6 to 1.2 V, depending on the layer, so only the mean of many is a prediction. A state's shares are as the DFT code divides it among the atoms, and another division would give other shares.", "zero_of_the_shifts": "The blank only adds HfO₂ to HfO₂, which should shift nothing, yet its vacuum step lies 0.26 ± 0.05 V from that of the stack with no layer, for an unknown cause. So the zero of these shifts is unsure by about that much, and those from the blank were mostly more negative than the measured ones.", "threshold_shift_of_all_cells_V": {"mean": 0.204, "standard_error": 0.068, "cells": 126, "mean_from_the_stack_with_no_layer": 0.467}, "r2SCAN": {"vacuum_step_hafnia_less_silica_eV": -1.869, "slab_gap_eV": 3.246, "highest_filled_state_shares": {"Si": 0.0, "O": 0.95, "Hf": 0.02, "Ga": 0.02, "Mo": 0.01}, "lowest_empty_state_shares": {"Si": 0.0, "O": 0.39, "Hf": 0.05, "Ga": 0.01, "Mo": 0.54}, "threshold_shift_V": 0.326, "largest_force_left_eV_per_angstrom": 0.087, "dopants": {"Ga": {"effective_coordination_number": 4.13, "oxygen_bond_angstrom": 1.869, "share_of_its_oxygens_on_Si": 0.24, "share_of_its_oxygens_on_Hf": 0.67}, "Mo": {"effective_coordination_number": 3.83, "oxygen_bond_angstrom": 1.775, "share_of_its_oxygens_on_Si": 0.0, "share_of_its_oxygens_on_Hf": 0.5}}, "Si_O_Si_bridges": 43, "oxygens_on_one_Si": 10, "O_O_bonds": 0}, "structure_from_the_learned_potentials": {"cell_angstrom": [10.5, 10.5, 29.0], "elements": "Si O Si Si Si O O O O Si O O Si O O O O O Si O O Si O O Si Si O Si O Si O O O O Si O O Si O Si O O O Si Si O Si Si Si O Si O O O Si O O O O O O O O Si O O O O O Si O O Hf O Hf O O O O O O Hf O O O Hf Hf O Hf O O Hf Hf Hf O O Hf O Hf O O Hf Hf Hf O Hf O O O Hf O O Hf Hf Hf O O O O O O Hf O O Hf O O O O O O O O O O Hf O O Hf Hf O O O O O Ga O O Ga O O Ga O Ga O O Mo O O Ga Mo O O O Ga O O", "tags": "00001001110001000001110011011001110110111000011011000011100110111100100022121212221221212222211121112112212222112212212112211122222111111211111111111111111111111111111", "positions_angstrom": [[8.664, 9.329, 6.086], [10.185, 8.838, 6.025], [7.684, 6.596, 5.939], [7.259, 2.282, 8.365], [7.667, 8.806, 11.354], [2.057, 10.131, 6.007], [5.978, 1.662, 7.571], [2.41, 5.922, 11.082], [4.583, 6.818, 12.245], [2.756, 2.359, 8.96], [9.453, 3.037, 5.092], [3.985, 9.291, 7.482], [4.941, 5.082, 6.112], [0.336, 7.605, 10.178], [10.035, 4.465, 7.341], [1.264, 8.725, 8.07], [8.048, 9.364, 7.606], [1.68, 3.224, 8.138], [7.469, 8.053, 8.405], [4.472, 7.855, 15.054], [3.72, 7.439, 9.639], [2.566, 8.778, 18.402], [6.226, 5.941, 5.596], [8.746, 0.332, 5.475], [5.213, 4.317, 9.022], [3.948, 6.36, 10.861], [8.416, 2.32, 7.249], [9.143, 0.681, 10.365], [4.159, 3.117, 9.109], [5.539, 1.998, 6.025], [4.389, 0.881, 5.755], [0.101, 6.037, 12.187], [1.749, 9.721, 10.554], [7.918, 1.397, 9.57], [3.386, 0.126, 6.796], [2.151, 2.13, 10.42], [0.407, 5.016, 9.736], [2.026, 5.938, 5.959], [7.953, 7.655, 12.435], [4.82, 10.034, 11.39], [6.724, 3.698, 8.962], [6.88, 1.986, 5.102], [7.811, 8.13, 5.337], [4.512, 8.522, 8.783], [0.859, 4.606, 8.255], [10.127, 1.74, 11.071], [1.109, 2.162, 11.676], [1.22, 8.806, 6.449], [0.853, 6.182, 10.761], [4.983, 5.237, 10.315], [9.922, 4.499, 5.712], [8.8, 5.603, 5.317], [1.813, 5.718, 7.56], [5.887, 7.891, 8.264], [1.951, 9.909, 12.162], [1.116, 3.55, 12.444], [8.439, 10.208, 11.501], [4.932, 5.23, 7.715], [3.539, 5.602, 5.494], [9.983, 10.135, 9.428], [1.678, 0.942, 12.604], [0.9, 5.006, 5.196], [4.697, 9.836, 9.802], [0.696, 9.054, 9.538], [7.919, 8.131, 9.923], [0.899, 9.023, 13.005], [4.967, 3.49, 5.801], [1.839, 7.519, 5.706], [1.599, 8.77, 15.79], [8.409, 1.913, 5.678], [7.998, 6.759, 7.553], [3.024, 1.074, 8.04], [6.266, 5.057, 22.382], [7.378, 3.307, 22.092], [5.811, 7.676, 13.55], [10.099, 10.304, 21.894], [6.163, 1.477, 20.216], [7.709, 1.558, 23.906], [4.587, 0.65, 15.284], [4.9, 1.554, 23.858], [10.098, 3.3, 21.89], [3.602, 10.304, 23.481], [7.535, 5.014, 16.815], [2.13, 10.303, 22.089], [7.38, 10.309, 22.092], [8.405, 6.356, 15.767], [1.014, 1.554, 22.371], [6.186, 8.649, 20.176], [1.016, 8.554, 22.374], [2.458, 8.555, 23.904], [2.457, 1.557, 23.897], [8.854, 3.304, 23.479], [1.016, 5.053, 22.372], [10.262, 3.314, 19.766], [0.592, 1.574, 20.244], [7.116, 1.836, 14.131], [6.267, 8.558, 22.38], [10.357, 5.805, 17.189], [10.448, 6.942, 19.218], [8.376, 3.314, 19.207], [4.85, 10.307, 21.898], [4.383, 6.566, 19.88], [4.521, 3.237, 19.842], [8.853, 10.306, 23.481], [7.711, 5.055, 23.908], [5.364, 9.646, 16.185], [10.152, 1.555, 23.85], [4.9, 5.056, 23.857], [2.128, 6.804, 22.09], [6.264, 1.557, 22.381], [8.792, 0.474, 18.686], [1.682, 10.113, 18.526], [3.603, 6.803, 23.482], [3.6, 3.304, 23.481], [0.003, 10.22, 19.598], [10.097, 6.803, 21.89], [4.9, 8.554, 23.854], [5.684, 6.552, 18.398], [2.457, 5.054, 23.902], [0.668, 8.458, 20.337], [7.274, 0.354, 16.456], [8.856, 6.804, 23.482], [7.71, 8.56, 23.907], [3.549, 1.536, 19.765], [7.128, 1.572, 18.224], [3.407, 4.898, 19.706], [4.849, 6.804, 21.897], [10.152, 5.052, 23.847], [4.849, 3.304, 21.898], [2.129, 3.306, 22.085], [10.152, 8.549, 23.85], [8.475, 2.55, 16.647], [3.524, 8.589, 19.769], [9.789, 2.124, 14.161], [3.74, 8.793, 17.264], [2.731, 7.236, 15.846], [0.493, 5.134, 20.122], [7.378, 6.808, 22.097], [4.694, 10.431, 19.841], [7.124, 4.858, 18.663], [9.449, 7.94, 14.77], [9.648, 10.448, 15.642], [5.91, 5.01, 20.351], [9.747, 8.678, 18.272], [6.069, 8.963, 11.699], [8.675, 9.659, 17.082], [7.392, 8.249, 17.01], [6.923, 6.463, 14.554], [9.41, 6.916, 13.224], [0.94, 3.326, 18.066], [1.823, 7.338, 18.201], [0.267, 9.229, 14.718], [3.548, 9.517, 12.293], [0.704, 4.793, 13.696], [5.27, 0.929, 12.037], [5.604, 0.106, 18.099], [1.167, 4.567, 16.801], [2.786, 5.246, 16.899], [9.443, 5.347, 14.327], [5.656, 0.751, 13.811], [8.556, 1.574, 15.178], [6.321, 9.502, 14.284], [1.72, 6.08, 14.616], [5.823, 3.241, 18.274], [7.058, 7.802, 18.799], [8.382, 6.496, 19.2], [0.978, 3.661, 15.339]]}, "structure_after_r2SCAN": {"cell_angstrom": [10.5, 10.5, 29.0], "elements": "Si O Si Si Si O O O O Si O O Si O O O O O Si O O Si O O Si Si O Si O Si O O O O Si O O Si O Si O O O Si Si O Si Si Si O Si O O O Si O O O O O O O O Si O O O O O Si O O Hf O Hf O O O O O O Hf O O O Hf Hf O Hf O O Hf Hf Hf O O Hf O Hf O O Hf Hf Hf O Hf O O O Hf O O Hf Hf Hf O O O O O O Hf O O Hf O O O O O O O O O O Hf O O Hf Hf O O O O O Ga O O Ga O O Ga O Ga O O Mo O O Ga Mo O O O Ga O O", "tags": "00001001110001000001110011011001110110111000011011000011100110111100100022121212221221212222211121112112212222112212212112211122222111111211111111111111111111111111111", "positions_angstrom": [[8.664, 9.329, 6.086], [10.185, 8.838, 6.025], [7.684, 6.596, 5.939], [7.259, 2.282, 8.365], [7.674, 8.666, 11.38], [2.057, 10.131, 6.007], [5.978, 1.662, 7.571], [2.415, 5.839, 11.012], [4.539, 6.676, 12.286], [2.747, 2.349, 8.961], [9.453, 3.037, 5.092], [3.985, 9.291, 7.482], [4.941, 5.082, 6.112], [0.319, 7.518, 10.17], [10.035, 4.465, 7.341], [1.264, 8.725, 8.07], [8.048, 9.364, 7.606], [1.68, 3.224, 8.138], [7.469, 8.053, 8.405], [4.663, 7.385, 15.153], [3.737, 7.436, 9.661], [2.806, 8.121, 18.548], [6.226, 5.941, 5.596], [8.746, 0.332, 5.475], [5.212, 4.308, 9.015], [3.945, 6.315, 10.85], [8.416, 2.32, 7.249], [9.1, 0.587, 10.373], [4.14, 3.124, 9.139], [5.539, 1.998, 6.025], [4.389, 0.881, 5.755], [0.167, 5.928, 12.222], [1.732, 9.605, 10.582], [7.918, 1.368, 9.564], [3.386, 0.126, 6.796], [2.13, 2.019, 10.392], [0.376, 4.955, 9.74], [2.026, 5.938, 5.959], [8.015, 7.513, 12.455], [4.853, 9.864, 11.471], [6.724, 3.69, 8.963], [6.88, 1.986, 5.102], [7.811, 8.13, 5.337], [4.512, 8.522, 8.783], [0.859, 4.606, 8.255], [10.116, 1.595, 11.107], [1.117, 1.992, 11.664], [1.22, 8.806, 6.449], [0.847, 6.106, 10.77], [5.022, 5.24, 10.302], [9.922, 4.499, 5.712], [8.8, 5.603, 5.317], [1.813, 5.718, 7.56], [5.887, 7.891, 8.264], [1.968, 9.752, 12.186], [1.131, 3.373, 12.432], [8.368, 10.111, 11.495], [4.932, 5.23, 7.715], [3.539, 5.602, 5.494], [9.948, 10.037, 9.451], [1.724, 0.796, 12.589], [0.9, 5.006, 5.196], [4.745, 9.793, 9.863], [0.677, 8.976, 9.547], [7.919, 8.042, 9.927], [0.965, 8.854, 13.066], [4.967, 3.49, 5.801], [1.839, 7.519, 5.706], [1.801, 8.278, 15.848], [8.409, 1.913, 5.678], [7.998, 6.759, 7.553], [3.024, 1.074, 8.04], [6.531, 4.356, 22.508], [7.643, 2.606, 22.217], [5.898, 7.345, 13.556], [10.364, 9.604, 22.02], [6.415, 0.803, 20.35], [7.973, 0.857, 24.031], [4.714, 0.186, 15.516], [5.164, 0.854, 23.983], [10.363, 2.599, 22.016], [3.867, 9.604, 23.606], [7.732, 4.498, 16.849], [2.394, 9.603, 22.214], [7.644, 9.608, 22.218], [8.47, 5.912, 15.792], [1.279, 0.853, 22.497], [6.436, 7.946, 20.299], [1.281, 7.854, 22.499], [2.722, 7.855, 24.029], [2.722, 0.856, 24.022], [9.119, 2.604, 23.604], [1.281, 4.352, 22.498], [10.532, 2.638, 19.856], [0.838, 0.895, 20.377], [7.23, 1.379, 14.394], [6.532, 7.858, 22.506], [10.55, 5.225, 17.302], [10.674, 6.27, 19.302], [8.638, 2.694, 19.342], [5.115, 9.606, 22.023], [4.678, 5.88, 20.006], [4.808, 2.565, 19.967], [9.118, 9.606, 23.606], [7.975, 4.355, 24.034], [5.515, 9.141, 16.299], [10.416, 0.855, 23.976], [5.165, 4.355, 23.982], [2.393, 6.104, 22.216], [6.528, 0.857, 22.507], [9.041, -0.163, 18.822], [1.95, 9.466, 18.723], [3.867, 6.103, 23.608], [3.865, 2.604, 23.606], [0.247, 9.541, 19.746], [10.362, 6.103, 22.016], [5.165, 7.853, 23.979], [5.938, 5.891, 18.495], [2.722, 4.354, 24.028], [0.91, 7.759, 20.454], [7.482, -0.259, 16.58], [9.121, 6.104, 23.607], [7.975, 7.86, 24.033], [3.819, 0.874, 19.921], [7.382, 0.92, 18.373], [3.691, 4.222, 19.812], [5.114, 6.104, 22.023], [10.417, 4.352, 23.972], [5.114, 2.604, 22.024], [2.394, 2.606, 22.211], [10.417, 7.849, 23.975], [8.671, 1.978, 16.844], [3.773, 7.878, 19.897], [9.904, 1.593, 14.29], [3.957, 8.212, 17.402], [2.9, 6.725, 15.918], [0.745, 4.459, 20.219], [7.643, 6.107, 22.223], [4.921, 9.751, 19.97], [7.384, 4.2, 18.703], [9.592, 7.518, 14.856], [9.863, 9.95, 15.818], [6.201, 4.327, 20.452], [9.974, 8.046, 18.405], [6.07, 8.742, 11.736], [8.92, 9.057, 17.2], [7.654, 7.618, 17.108], [7.083, 6.092, 14.478], [9.357, 6.592, 13.26], [1.1, 2.647, 18.093], [2.028, 6.729, 18.251], [0.456, 8.771, 14.804], [3.551, 9.332, 12.305], [0.791, 4.554, 13.72], [5.335, 0.684, 12.249], [5.858, -0.558, 18.251], [1.3, 3.956, 16.878], [2.904, 4.67, 16.895], [9.531, 4.98, 14.301], [5.732, 0.39, 14.0], [8.717, 1.033, 15.347], [6.412, 9.119, 14.353], [1.92, 5.709, 14.594], [6.088, 2.581, 18.377], [7.309, 7.143, 18.892], [8.62, 5.835, 19.308], [1.019, 3.281, 15.321]]}, "run_times": ["melt and quench of 2 cells with the learned potential PET-MAD, 64 runs (167 atoms): 2,276 to 6,122 s each on 4 vCPUs (AMD EPYC, Intel Xeon).", "r²SCAN relaxation, 128 runs (167 atoms): 87 to 890 s each on 16 vCPUs (AMD EPYC, Intel Xeon).", "HSE06 single point, 4 runs (167 atoms): 673 to 1,024 s each on 16 vCPUs (AMD EPYC, Intel Xeon)."]}